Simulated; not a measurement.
{"material": "amorphous SiO₂/largely crystalline HfO₂ with an oxide layer of 75% Tc and 25% B", "family": "dipole layers between amorphous silica and largely crystalline hafnia", "design": {"dopant": "B", "codopant": "Tc", "share": 75}, "added_cations_1e14_per_cm2": {"B": 1.81, "Tc": 5.44}, "method": "Learned potentials made this structure. NEP89 quenched the two films, and PET-MAD relaxed them, and then, with every mass set to 25 u, melted the middle of the stack at 5000 K, held it at 3200 K for 4.5 ps, cooled it to 1400 K in 9 ps and then to 100 K, and relaxed it. r²SCAN at 500 eV (PAW, Γ point, dipole correction) then relaxed it for up to 12 steps, towards 0.12 eV/Å. Atoms tagged 0 stayed where the potentials put them, and those tagged 2 moved as one body. The undoped stacks' and crystalline oxides' values were calculated beforehand in the DFT code, with the same PAW files. A threshold shift is the vacuum step of a blank, which is the same stack with a layer of HfO₂, less this stack's. In trials with Tc alone, no chain of bonds joined the silica to the hafnia in 8 of 11 cells. The shift of such a cell is that of two separate faces with the oxide between them, and not of a bonded gate stack.", "check_against_measurements": "This method missed its check: for six elements, differences between mean shifts were 0.32 V off, where 0.25 was allowed and predicting no change gives 0.44. That supports a large change's direction, and not its size. The other quantities are unchecked. No measured shift was compared for B. No measured shift was compared for Tc.", "limits": "There is no silicon channel, gate metal or fixed charge, and the layer was put at the interface by hand. The potentials have no explicit long-range electrostatics. PET-MAD's energies favour large dipoles more than r²SCAN's do, so it probably exaggerates differences between layers. The slab's free faces can set its gap. The melt's height is fixed by an assumed volume for each oxide, which the added thickness mostly repeats.", "note": "This is one small glass. Its step scatters from glass to glass by 0.6 to 1.2 V, depending on the layer, so only the mean of many is a prediction. A state's shares are as the DFT code divides it among the atoms, and another division would give other shares.", "zero_of_the_shifts": "The blank only adds HfO₂ to HfO₂, which should shift nothing, yet its vacuum step lies 0.26 ± 0.05 V from that of the stack with no layer, for an unknown cause. So the zero of these shifts is unsure by about that much, and those from the blank were mostly more negative than the measured ones.", "r2SCAN": {"vacuum_step_hafnia_less_silica_eV": -2.126, "slab_gap_eV": 0.69, "highest_filled_state_shares": {"O": 0.94, "Si": 0.04, "Hf": 0.0, "Tc": 0.0, "B": 0.02}, "lowest_empty_state_shares": {"O": 0.46, "Si": 0.02, "Hf": 0.01, "Tc": 0.51, "B": 0.0}, "threshold_shift_V": 0.708, "largest_force_left_eV_per_angstrom": 0.91, "dopants": {"B": {"effective_coordination_number": 2.96, "oxygen_bond_angstrom": 1.365, "share_of_its_oxygens_on_Si": 0.5, "share_of_its_oxygens_on_Hf": 0.5}, "Tc": {"effective_coordination_number": 3.91, "oxygen_bond_angstrom": 1.73, "share_of_its_oxygens_on_Si": 0.15, "share_of_its_oxygens_on_Hf": 0.41}}, "Si_O_Si_bridges": 45, "oxygens_on_one_Si": 7, "O_O_bonds": 0}, "structure_from_the_learned_potentials": {"cell_angstrom": [10.5, 10.5, 32.0], "elements": "O O O O O O Si O O O O O Si Si O O Si O O Si O O Si Si O O O Si O Si Si O O O O O Si O O O Si O O Si Si Si O Si Si Si Si Si O O Si Si O O O O O Si O O Si O O O O O O O Hf O Hf Hf O Hf Hf Hf O Hf O O O O O O O Hf Hf O Hf Hf O O O O Hf O O O Hf O O O O Hf O O O O O Hf O O O Hf Hf Hf O Hf O O O Hf Hf O O O O O O O O O O Hf Hf O O O Hf O O O O O O Tc O Tc Tc O O O O O B Tc B O O O O O O O O O O O O Tc Tc O", "tags": "11011101000011110100001111110101011001101010001011111001111110011000000121112121222212212121211121221121211211122111211112222122112212222121112211111111111111111111111111111111", "positions_angstrom": [[1.431, 3.771, 12.934], [4.727, 2.247, 10.156], [5.738, 10.232, 6.558], [6.077, 8.584, 10.634], [9.874, 0.97, 17.157], [6.709, 0.736, 11.542], [6.43, 6.566, 7.787], [3.828, 1.345, 13.293], [1.25, 0.537, 7.672], [0.655, 1.933, 5.551], [3.642, 8.702, 6.997], [6.142, 5.999, 9.308], [8.813, 4.713, 12.273], [5.318, 7.17, 10.216], [10.076, 1.299, 9.292], [5.128, 9.567, 12.866], [0.728, 7.141, 8.188], [2.2, 1.829, 9.733], [9.621, 7.134, 5.641], [8.644, 1.46, 8.526], [10.139, 5.967, 7.945], [3.02, 0.403, 5.879], [5.816, 5.226, 12.35], [1.246, 10.444, 13.942], [10.292, 9.81, 13.606], [9.208, 0.566, 11.61], [1.092, 6.455, 12.375], [2.918, 4.645, 15.515], [0.461, 9.756, 5.446], [6.423, 9.637, 11.89], [0.999, 1.764, 8.708], [5.007, 6.392, 11.582], [2.16, 6.698, 7.535], [0.88, 7.164, 9.796], [8.49, 3.108, 12.026], [4.944, 6.432, 7.072], [1.363, 0.512, 6.055], [7.846, 2.207, 9.718], [2.46, 9.605, 13.264], [7.773, 0.113, 8.3], [3.651, 1.09, 9.828], [8.379, 9.39, 6.129], [9.791, 4.986, 13.566], [7.14, 9.61, 7.186], [4.124, 10.233, 6.936], [3.674, 7.267, 7.707], [2.18, 4.275, 16.932], [10.28, 2.947, 6.536], [0.075, 6.887, 11.18], [9.301, 9.596, 12.321], [2.647, 2.629, 13.264], [8.049, 1.698, 11.269], [9.522, 5.614, 11.069], [0.056, 8.493, 7.592], [9.87, 8.713, 6.139], [3.751, 10.398, 12.63], [3.232, 3.329, 14.677], [9.89, 8.341, 11.478], [7.398, 5.48, 12.511], [3.958, 3.038, 18.436], [10.277, 9.605, 20.623], [9.252, 5.818, 6.589], [8.962, 2.128, 7.074], [7.768, 9.155, 12.673], [0.932, 5.193, 13.41], [9.746, 4.379, 5.945], [3.961, 7.389, 9.302], [6.796, 8.162, 7.85], [7.65, 5.815, 6.994], [4.055, 0.388, 8.43], [0.745, 3.134, 7.851], [3.563, 10.479, 10.998], [5.063, 6.629, 25.024], [8.107, 9.064, 19.118], [4.961, 0.416, 20.962], [8.58, 5.852, 20.77], [5.062, 2.745, 26.497], [5.271, 5.699, 21.338], [3.312, 4.041, 26.127], [3.21, 2.88, 22.378], [1.563, 2.745, 26.5], [6.814, 9.292, 26.125], [10.313, 0.262, 24.739], [6.812, 2.791, 24.543], [4.144, 1.11, 16.213], [5.065, 7.997, 26.495], [5.062, 10.437, 26.549], [5.106, 6.993, 22.974], [3.31, 2.79, 24.542], [1.443, 5.498, 21.265], [3.312, 9.291, 26.125], [6.801, 7.111, 20.97], [6.81, 4.041, 26.127], [10.393, 2.823, 22.404], [6.929, 6.724, 15.393], [1.584, 1.519, 22.897], [3.312, 0.263, 24.735], [1.84, 5.596, 14.745], [8.56, 6.627, 25.025], [10.316, 8.042, 24.539], [1.606, 4.105, 22.749], [8.505, 2.052, 22.803], [10.313, 9.289, 26.126], [6.42, 2.018, 17.348], [3.314, 5.514, 24.738], [8.618, 6.923, 22.845], [5.044, 1.557, 22.828], [1.562, 6.627, 25.023], [8.65, 9.403, 22.312], [3.216, 1.41, 20.886], [2.765, 3.925, 20.575], [8.563, 7.996, 26.496], [8.562, 10.438, 26.554], [6.795, 8.391, 22.475], [2.475, 7.367, 18.389], [6.055, 2.243, 20.535], [10.313, 2.789, 24.545], [1.504, 0.32, 20.912], [10.33, 8.195, 22.392], [6.035, 3.438, 18.862], [1.377, 10.214, 15.621], [5.064, 1.378, 25.024], [3.314, 8.04, 24.54], [1.562, 5.187, 26.55], [5.062, 5.187, 26.552], [6.668, 2.9, 22.417], [1.562, 1.377, 25.027], [8.564, 2.746, 26.5], [10.396, 6.926, 20.857], [1.338, 5.159, 19.169], [8.559, 5.187, 26.553], [6.811, 5.513, 24.737], [1.514, 6.871, 22.911], [6.816, 8.042, 24.539], [1.562, 7.996, 26.494], [6.815, 0.265, 24.737], [1.563, 10.436, 26.552], [3.289, 8.129, 22.414], [10.311, 4.041, 26.129], [1.628, 9.362, 22.341], [4.83, 4.11, 22.508], [4.901, 9.399, 22.371], [8.564, 1.378, 25.028], [10.31, 5.513, 24.739], [4.344, 5.252, 16.162], [7.166, 4.694, 21.784], [1.391, 1.498, 13.631], [6.837, 10.118, 21.157], [3.36, 9.33, 20.322], [5.429, 0.57, 17.128], [10.009, 4.485, 21.358], [3.689, 8.482, 18.664], [2.32, 3.742, 18.676], [1.288, 2.444, 18.656], [3.324, 6.576, 21.127], [5.189, 0.151, 18.889], [6.359, 9.969, 16.285], [5.134, 7.654, 18.821], [7.766, 5.296, 18.376], [8.522, 10.087, 20.361], [4.581, 3.072, 11.244], [10.083, 8.81, 17.274], [6.798, 4.976, 17.42], [7.026, 3.959, 15.053], [8.512, 1.126, 19.721], [3.413, 3.221, 11.882], [7.892, 4.236, 19.305], [5.181, 5.331, 13.853], [3.803, 9.33, 17.185], [8.411, 6.393, 18.761], [0.212, 1.742, 20.814], [1.461, 10.328, 18.635], [5.154, 5.005, 19.55], [0.472, 10.215, 17.179], [6.108, 5.284, 15.481], [5.683, 3.805, 11.609]]}, "structure_after_r2SCAN": {"cell_angstrom": [10.5, 10.5, 32.0], "elements": "O O O O O O Si O O O O O Si Si O O Si O O Si O O Si Si O O O Si O Si Si O O O O O Si O O O Si O O Si Si Si O Si Si Si Si Si O O Si Si O O O O O Si O O Si O O O O O O O Hf O Hf Hf O Hf Hf Hf O Hf O O O O O O O Hf Hf O Hf Hf O O O O Hf O O O Hf O O O O Hf O O O O O Hf O O O Hf Hf Hf O Hf O O O Hf Hf O O O O O O O O O O Hf Hf O O O Hf O O O O O O Tc O Tc Tc O O O O O B Tc B O O O O O O O O O O O O Tc Tc O", "tags": "11011101000011110100001111110101011001101010001011111001111110011000000121112121222212212121211121221121211211122111211112222122112212222121112211111111111111111111111111111111", "positions_angstrom": [[1.251, 3.727, 12.863], [4.657, 2.155, 10.254], [5.738, 10.232, 6.558], [6.005, 8.571, 10.631], [8.963, 0.094, 17.022], [6.57, 0.705, 11.548], [6.43, 6.566, 7.787], [3.643, 1.277, 13.256], [1.25, 0.537, 7.672], [0.655, 1.933, 5.551], [3.642, 8.702, 6.997], [6.142, 5.999, 9.308], [8.655, 4.63, 12.236], [5.294, 7.149, 10.208], [10.068, 1.328, 9.302], [4.984, 9.528, 12.866], [0.728, 7.141, 8.188], [2.178, 1.811, 9.75], [9.621, 7.134, 5.641], [8.644, 1.46, 8.526], [10.139, 5.967, 7.945], [3.02, 0.403, 5.879], [5.689, 5.202, 12.357], [1.027, 10.377, 13.868], [10.136, 9.678, 13.47], [9.047, 0.464, 11.506], [0.875, 6.414, 12.41], [2.516, 4.431, 15.552], [0.461, 9.756, 5.446], [6.284, 9.612, 11.895], [0.999, 1.764, 8.708], [4.933, 6.379, 11.573], [2.16, 6.698, 7.535], [0.829, 7.106, 9.812], [8.325, 3.028, 12.019], [4.944, 6.432, 7.072], [1.363, 0.512, 6.055], [7.778, 2.184, 9.691], [2.312, 9.538, 13.322], [7.773, 0.113, 8.3], [3.593, 1.017, 9.84], [8.379, 9.39, 6.129], [9.585, 4.877, 13.555], [7.14, 9.61, 7.186], [4.124, 10.233, 6.936], [3.674, 7.267, 7.707], [1.729, 3.956, 16.924], [10.28, 2.947, 6.536], [-0.071, 6.804, 11.134], [9.127, 9.494, 12.213], [2.44, 2.55, 13.203], [7.914, 1.635, 11.227], [9.393, 5.508, 11.036], [0.056, 8.493, 7.592], [9.87, 8.713, 6.139], [3.587, 10.321, 12.62], [2.944, 3.166, 14.688], [9.658, 8.23, 11.357], [7.265, 5.426, 12.534], [2.974, 2.17, 18.4], [9.245, 8.844, 20.472], [9.252, 5.818, 6.589], [8.962, 2.128, 7.074], [7.616, 9.11, 12.678], [0.703, 5.112, 13.391], [9.746, 4.379, 5.945], [3.961, 7.389, 9.302], [6.796, 8.162, 7.85], [7.65, 5.815, 6.994], [4.055, 0.388, 8.43], [0.745, 3.134, 7.851], [3.421, 10.379, 10.984], [3.974, 5.857, 24.901], [7.298, 8.31, 18.727], [3.918, -0.417, 20.895], [7.52, 5.03, 20.703], [3.973, 1.973, 26.375], [4.183, 4.876, 21.204], [2.223, 3.269, 26.005], [2.141, 2.092, 22.25], [0.474, 1.973, 26.377], [5.725, 8.52, 26.002], [9.224, -0.51, 24.616], [5.724, 2.019, 24.42], [3.227, 0.432, 16.021], [3.976, 7.225, 26.372], [3.973, 9.665, 26.427], [4.038, 6.181, 22.836], [2.222, 2.018, 24.42], [0.376, 4.712, 21.147], [2.224, 8.519, 26.002], [5.722, 6.262, 20.807], [5.721, 3.269, 26.004], [9.32, 2.011, 22.252], [6.7, 6.104, 15.898], [0.493, 0.718, 22.767], [2.224, -0.509, 24.613], [1.508, 5.447, 14.804], [7.472, 5.855, 24.902], [9.227, 7.269, 24.416], [0.544, 3.299, 22.608], [7.439, 1.223, 22.681], [9.224, 8.517, 26.004], [5.477, 1.015, 17.383], [2.225, 4.742, 24.615], [7.517, 6.149, 22.729], [3.996, 0.748, 22.72], [0.473, 5.855, 24.9], [7.539, 8.604, 22.087], [2.199, 0.617, 20.803], [1.721, 3.136, 20.429], [7.474, 7.224, 26.373], [7.473, 9.666, 26.432], [5.735, 7.54, 22.313], [1.194, 6.832, 18.515], [5.056, 1.342, 20.434], [9.225, 2.017, 24.422], [0.477, -0.446, 20.817], [9.263, 7.434, 22.269], [5.057, 2.566, 18.782], [0.842, 10.242, 15.572], [3.975, 0.606, 24.902], [2.225, 7.268, 24.418], [0.473, 4.415, 26.428], [3.973, 4.415, 26.429], [5.613, 2.094, 22.305], [0.474, 0.605, 24.904], [7.475, 1.974, 26.377], [9.32, 6.149, 20.764], [0.329, 4.394, 19.041], [7.47, 4.415, 26.431], [5.722, 4.741, 24.615], [0.44, 6.083, 22.785], [5.727, 7.27, 24.417], [0.473, 7.223, 26.371], [5.726, -0.507, 24.614], [0.475, 9.664, 26.43], [2.225, 7.347, 22.291], [9.223, 3.269, 26.006], [0.542, 8.569, 22.25], [3.759, 3.286, 22.37], [3.884, 8.608, 22.32], [7.476, 0.606, 24.905], [9.221, 4.741, 24.617], [3.919, 5.074, 16.14], [6.09, 3.897, 21.735], [1.184, 1.415, 13.501], [5.722, 9.064, 20.723], [2.309, 8.573, 20.33], [4.35, -0.286, 17.024], [8.957, 3.702, 21.275], [2.529, 7.834, 18.565], [1.424, 3.096, 18.482], [0.341, 1.9, 18.118], [2.26, 5.775, 21.018], [3.888, -0.734, 18.745], [5.185, 9.034, 16.198], [3.898, 6.884, 18.688], [6.89, 4.319, 18.346], [7.485, 9.222, 20.099], [4.46, 3.017, 11.294], [9.857, 8.124, 16.74], [6.005, 3.961, 17.329], [6.592, 3.579, 14.901], [7.466, 0.323, 19.656], [3.286, 3.199, 11.909], [6.904, 3.323, 19.344], [5.004, 5.338, 13.86], [2.586, 8.536, 16.988], [7.504, 5.449, 18.675], [-0.778, 1.01, 20.619], [0.644, 9.721, 18.552], [4.182, 4.165, 19.405], [-0.151, 9.679, 16.955], [5.69, 4.849, 15.504], [5.547, 3.769, 11.666]]}, "run_times": ["melt and quench of 2 cells with the learned potential PET-MAD, 64 runs (176 atoms): 3,810 to 7,221 s each on 4 vCPUs (AMD EPYC).", "r²SCAN relaxation, 127 runs (176 atoms): 197 to 989 s each on 16 vCPUs (AMD EPYC, Intel Xeon).", "HSE06 single point, 3 runs (176 atoms): 1,290 to 1,454 s each on 16 vCPUs (AMD EPYC, Intel Xeon)."]}